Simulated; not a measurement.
{"formula": "CsNi(CN)2Cl", "space_group": "I4/mmm", "property": "a calculation that gave no result", "of": {"calculation": "a fit to the energies of spin orders", "settings": {"transition": "Néel"}}, "method": {"name": "a fit to the energies of spin orders, for the crystal as relaxed in r²SCAN", "program": "The DFT code for the ground state"}, "notes": ["The remaining notes are on the crystal's structure and ground state.", "r²SCAN can choose the wrong magnetic order, or give one to a crystal that really has none."], "caution": "The crystal's structure or ground state is in some doubt; see the notes after the results.", "structure": {"cell": {"a": 7.095, "c": 11.077}, "sites": [["Cs", "4d", 0, 0.5, 0.25], ["Ni", "2a", 0, 0, 0], ["Ni", "2b", 0, 0, 0.5], ["C", "8h", 0.1825, 0.1825, 0], ["N", "8h", 0.2983, 0.2983, 0], ["Cl", "4e", 0, 0, 0.2771]], "relaxed_in": "r²SCAN", "starting_structure": "a calculated one from the Open Quantum Materials Database"}, "ground_state": {"method": "r²SCAN", "program": "dft", "energy_above_hull_meV_per_atom": 149, "magnetic_order": "antiferromagnetic"}, "notes_on_the_results": {"notes": ["The script that sets up and analyses its runs stopped with an error, which tells nothing about the crystal or the program.", "The remaining notes are on the crystal's structure and ground state.", "Without a U, the gap in r²SCAN of a compound with moments on an open d shell can be several times too narrow."]}, "run_times": {"this_calculation": ["r²SCAN single point, 2 runs (28 atoms, 25 k-points, spin-polarised): 9 to 11 s each on 16 vCPUs (AMD EPYC).", "r²SCAN single point, 4 runs (28 atoms, 16 k-points, spin-polarised): 25 to 33 s each on 4 vCPUs (AMD EPYC), summing to 1.9 min.", "UppASD, classical Heisenberg Monte Carlo temperature scan with the model's ground state, unfinished (2 spins and 4 couplings per cell, supercells of some thousands of spins): 57 s on 16 vCPUs (AMD EPYC).", "Together these used 28 vCPU-minutes."]}}